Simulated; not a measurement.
{"property": "binding of a point defect to a dislocation", "host": "AlSb", "host_structure": "zinc-blende", "dislocation": "30° Shockley partial", "burgers_vector": "1/6⟨112⟩, 2.52 Å long", "line": "⟨110⟩", "glide_plane": "{111}", "core": "Sb core", "form": "glide set, with its core atoms paired along the line", "defect": "Mg in place of Al", "series": ["Substitutes for Al, and its vacancy, at the 30° Shockley partial (Sb core) in AlSb, by defect", "Mg in place of Al at the dislocations of AlSb, by dislocation"], "definition": "The defect's energy in the perfect crystal less that at its best place found at the core, each over the same cell without it, so that a positive value means attraction. The defect is defined by the atoms added and removed, and may take any shape. The main value has the Fermi level at the middle of each method's own gap, and on each side the charge that HSE06 makes stable there, among those found. The cores' own bands keep their filling.", "cell": "A periodic cell of 576 atoms, 17.5 Å long along the line, has two straight dislocations of opposite sign, joined by a ribbon of intrinsic stacking fault. Each lies 21 Å from the nearest other, and the cell was strained to cancel its mean stress, except along the line. The two cores are chemically unlike, and can carry opposite charges, which shifts each one's electrostatic potential. One dislocation takes the defect.", "method": "Plane-wave PAW DFT in our DFT code, at 0 K, with no vibrations or spin–orbit coupling. Every run has a cutoff of 330 eV (the middle of its fade, and below the program's default for many elements), with our DFT code's larger frozen core for Sb, and Gaussian smearing of 0.01 eV. r²SCAN relaxed the structures, at its own lattice. The values in HSE06 and a dielectric-dependent r²SCAN hybrid (9.7% exact exchange, which is 1/ε∞ in r²SCAN) are single points on those. Each supercell's energy follows our DFT code's search for lower electronic states, magnetic ones included. The reference is a perfect supercell of 576 atoms with the same length along the line. Forces are under 0.02 eV/Å, at the k-point (¼, ¼, ¼). Charged cells have Kumagai and Oba's correction, with r²SCAN's static permittivity (a mean of 11.6), and the two cells are aligned by the potential at the atoms farthest from the cores. A charge counts only where our own test finds its carriers bound to the defect, and not spread through the cell or along a core. A carrier that only a hybrid's own relaxation would trap is missed.", "search": "At the core the learned potential PET-MAD made 68 relaxations, from unlike sites and from random leaps. At each charge of the main search another learned potential relaxed 48 starts. DFT relaxed 25 structures: the lowest of those and some sites picked for their strain or bonding, and at other charges its own lowest and some with a bond opened. The perfect crystal was searched likewise, with 4 in DFT.", "known_errors": "This kind of calculation missed its small check against measurements. In Si, r²SCAN binds neutral O 44% and neutral B 90% more strongly than measured, and neutral Au 53% more weakly, though measurements average over sites. A weaker check of sites, mostly against images of nitride alloys, passed with 9 of 10: in eight cases in GaN, AlN and diamond (four from one experiment) r²SCAN puts the solute on the observed side of the core, as its size alone would, and in GaN it picks the dislocation that gathers more Al, but not the one that gathers more Mg. Binding energies in other hosts, and the charge levels, are unchecked. In 15 repeats, a cell with 1.8 times the atoms changed r²SCAN's binding by 0.025 eV (3%) on average, and by up to 0.08 eV (20%) for a charged dopant in GaAs. In 5, a longer line changed it by 0.016 eV (1%) on average. In 29 random cases, two searches from different seeds, one twice as wide and neither with exchanges of atoms, gave main values within 0.05 eV in 25. For a vacancy and an interstitial in SiC they differed by 0.6 and 0.7 eV (19 and 66%). In 6 cases the energy at some charge differed by over 0.1 eV, so the other charges and the levels are less sure. On 67 bindings in 14 semiconductors, r²SCAN in VASP differed by 0.024 eV (2%) on average, and at most by 0.18 eV (43%), for Cu in InP. That leaves out five in which VASP ended in another spin state, and those in which it gave no value. In 58 tests of r²SCAN, PBEsol and RPBE on small cells, these settings gave forces within 0.5% of those at 600 eV with the default cores.", "doubts": ["A charged defect's binding here includes the electrostatic potential of a charged line, which depends on the distance to the other core, and in a real crystal on its screening."], "charge": {"at_the_core": -1, "in_the_perfect_crystal": -1}, "binding_energy_eV": {"r²SCAN": 0.46, "HSE06": 0.47, "dielectric-dependent r²SCAN hybrid": 0.48}, "agreement": "All find attraction. They span 0.02 eV, or 4% of their mean size.", "by_charge": {"+1": {"r²SCAN at the core": "leaves holes in a band", "r²SCAN in the perfect crystal": "leaves holes in a band"}, "0": {"r²SCAN at the core": "leaves holes in a band", "r²SCAN in the perfect crystal": "leaves holes in a band"}, "−1": {"r²SCAN at the core": "4 Sb at 2.78–2.82 Å, 0.0 μB", "r²SCAN in the perfect crystal": "4 Sb at 2.76 Å, 0.0 μB", "binding_eV": {"r²SCAN": 0.46, "HSE06": 0.47}}, "−2": {"r²SCAN at the core": "4 Sb at 2.78–2.82 Å, 1.0 μB, but not stable while the clean core is neutral, so the core itself may hold these carriers", "r²SCAN in the perfect crystal": "not calculated"}, "−3": {"r²SCAN at the core": "4 Sb at 2.77–2.89 Å, 0.0 μB, but not stable while the clean core is neutral, so the core itself may hold these carriers", "r²SCAN in the perfect crystal": "not calculated"}}, "charge_levels": {"about": "Transitions between the charges that count, in eV above the perfect crystal's valence edge, so with no shallow, hydrogen-like ones. HSE06 has only the charges that r²SCAN makes stable in or near its gap, at the core or in the crystal. The core's are given only within the window in which the clean core stays neutral, as judged by the clean array's bands and by opening a bond to trap two carriers.", "r²SCAN": {"crystal's_gap": 1.52, "in_the_perfect_crystal": "none found", "window": [0.14, 0.78], "at_the_core": "none found", "binding_eV_with_the_Fermi_level_at_the_window's_ends": [0.46, 0.46]}, "HSE06": {"crystal's_gap": 1.79, "in_the_perfect_crystal": "none found", "window": [0.14, 1.01], "at_the_core": "none found", "binding_eV_with_the_Fermi_level_at_the_window's_ends": [0.47, 0.47]}}, "by_place": {"about": "r²SCAN's binding at each unlike place that it relaxed, with the charge −1 there and in the perfect crystal.", "columns": ["x from the core's middle (Å)", "y", "the clean site's volume (% over the crystal's)", "nearest atoms", "binding (eV)"], "rows": [[2.1, 0.0, 7.0, "4 Sb at 2.78–2.82 Å", 0.46], [-2.4, 0.1, 6.5, "4 Sb at 2.78–2.82 Å", 0.45], [0.5, 3.5, 5.0, "4 Sb at 2.75–2.84 Å", 0.44], [-2.6, 0.1, 6.5, "4 Sb at 2.75–2.78 Å", 0.2], [2.4, 0.1, -0.9, "4 Sb at 2.75–2.77 Å", 0.2], [-9.6, 10.8, 0.1, "4 Sb at 2.76 Å", -0.01, "between the dislocations"], [1.2, -7.4, -2.6, "4 Sb at 2.72–2.74 Å", -0.07]]}, "structures_in_r²SCAN": {"about": "Of the main states. Atoms are given in Å from the guest, with z along the line, and at the core y normal to {111}. The crystal's nearest neighbours are 2.68 Å apart. A Löwdin charge depends on its basis, and suits only a comparison of the two places.", "clean_core": {"period_ang": 8.74, "in_8.74_ang_of_line": {"rings_of_3_4_5_or_7_atoms": {"5": 3}, "atoms_without_their_four_usual_neighbours": {"Sb bonded to 3 Al and 1 Sb": 2}}, "shortest_and_longest_bonds_ang": {"Al–Sb": [2.63, 2.77], "Sb–Sb": [2.93, 2.93]}, "least_and_greatest_bond_angle_deg": [92, 124]}, "at_the_core": {"ang_from_the_core's_middle": 2.1, "side": "level with its middle", "clean_site's_Voronoi_volume_percent_over_the_crystal's": 7.0, "clean_site's_neighbours": {"Sb": 4}, "electron's_potential_energy_at_the_clean_site_over_the_far_atoms'_eV": -0.37, "nearest_atoms": "4 Sb at 2.78–2.82 Å", "ang_off_its_site": 0.03, "host_atoms_that_moved_over_0.3_bonds": 0, "Lowdin_charge_e": 1.36, "moment_added_to_the_cell_muB": 0.0, "charge_correction_eV": 0.06, "atoms": ["Mg 0.00 0.00 0.00", "Sb -0.29 2.68 -0.66", "Sb 1.47 -1.01 2.13", "Sb 1.29 -0.92 -2.29", "Sb -2.33 -1.11 1.14", "Al -1.59 3.48 1.48", "Al 0.18 -0.04 4.20", "Al 2.25 3.55 -0.49", "Al -2.30 -3.70 0.47", "Al 3.89 -0.03 2.02", "Al 1.47 -3.56 -2.13", "Al 3.77 -0.01 -2.38", "Sb -0.22 2.60 3.74", "Al 0.22 -0.01 -4.55", "Al 1.52 -3.64 2.29", "Sb -2.23 -1.14 4.02", "Al -4.67 0.00 0.83", "Sb 3.60 2.64 1.73", "Al -1.56 3.53 -2.87"]}, "in_the_perfect_crystal": {"nearest_atoms": "4 Sb at 2.76 Å", "ang_off_its_site": 0.0, "host_atoms_that_moved_over_0.3_bonds": 0, "Lowdin_charge_e": 1.36, "moment_added_to_the_cell_muB": 0.0, "charge_correction_eV": 0.06, "atoms": ["Mg 0.00 0.00 0.00", "Sb 1.31 -0.92 2.25", "Sb 1.31 -0.92 -2.25", "Sb -2.60 -0.92 0.00", "Sb 0.00 2.76 0.00", "Al 0.03 -0.02 4.37", "Al 0.03 -0.02 -4.37", "Al -3.81 -0.02 2.17", "Al -2.55 -3.56 0.00", "Al -3.81 -0.02 -2.17", "Al 2.51 3.60 0.00", "Al -1.25 3.60 2.17", "Al -1.25 3.60 -2.17", "Al 3.79 -0.02 -2.21", "Al 3.79 -0.02 2.21", "Al 1.28 -3.56 -2.21", "Al 1.28 -3.56 2.21"]}}, "run_times": ["r²SCAN relaxation of the host alone in the dipole's cell, with a search for lower electronic states, in our DFT code (576 atoms): 37 s on one H100.", "a search of a defect's sites and shapes, with the learned potential PET-MAD, 2 runs (576 atoms): 168 to 197 s each on 16 vCPUs (AMD EPYC).", "r²SCAN relaxation of the defect in the dipole's cell, with a search for lower electronic states, in our DFT code, 25 runs (576 atoms): 35 to 84 s each on one H100.", "relaxations with a learned potential, and not DFT, 8 runs (576 atoms): 4 to 11 s each on one shared H100.", "r²SCAN relaxation of the host after the guest has left, in the dipole's cell, with a search for lower electronic states, in our DFT code (576 atoms): 52 s on one H100.", "HSE06 single point of the defect in the dipole's cell, with a search for lower electronic states, in our DFT code, 3 runs (576 atoms): 70 to 73 s each on one H100.", "HSE06 single point of the host alone in the dipole's cell, with a search for lower electronic states, in our DFT code (576 atoms): 66 s on one H100.", "r²SCAN relaxation of carriers that the clean core traps, in the dipole's cell, with a search for lower electronic states, in our DFT code, 2 runs (576 atoms): 40 to 42 s each on one H100.", "HSE06 single point of carriers that the clean core traps, in the dipole's cell, with a search for lower electronic states, in our DFT code (576 atoms): 70 s on one H100.", "dielectric-dependent r²SCAN hybrid single point of the defect in the dipole's cell, with a search for lower electronic states, in our DFT code (576 atoms): 92 s on one H100.", "dielectric-dependent r²SCAN hybrid single point of the host alone in the dipole's cell, with a search for lower electronic states, in our DFT code (576 atoms): 89 s on one H100.", "r²SCAN relaxation of the host alone in the perfect supercell, with a search for lower electronic states, in our DFT code (576 atoms): 31 s on one H100.", "r²SCAN relaxation of the defect in the perfect supercell, with a search for lower electronic states, in our DFT code, 4 runs (576 atoms): 35 to 68 s each on one H100.", "HSE06 single point of the defect in the perfect supercell, with a search for lower electronic states, in our DFT code (576 atoms): 70 s on one H100.", "HSE06 single point of the host alone in the perfect supercell, with a search for lower electronic states, in our DFT code (576 atoms): 67 s on one H100.", "dielectric-dependent r²SCAN hybrid single point of the defect in the perfect supercell, with a search for lower electronic states, in our DFT code (576 atoms): 92 s on one H100.", "dielectric-dependent r²SCAN hybrid single point of the host alone in the perfect supercell, with a search for lower electronic states, in our DFT code (576 atoms): 93 s on one H100."]}